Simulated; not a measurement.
{"formula": "NiHf2S4", "space_group": "Cm", "property": "lattice thermal conductivity", "of": {"temperature_K": 600}, "method": {"name": "the phonons' Boltzmann equation with three-phonon, four-phonon and isotope scattering, and wave-like tunnelling between branches, on forces from r²SCAN", "program": "The DFT code, phono3py 4.13 and FourPhonon 1.3, with our own scripts for the force constants", "known_error": "In our test of r²SCAN near 300 K on 7 crystals with such strongly damped phonons, it was typically a factor of 1.4 from the measured value, and mostly too low."}, "notes": ["The crystal is taken as perfectly ordered, and any mixing of its elements on one kind of site, as in a solid solution, would usually lower the conductivity, and greatly if their masses differ widely.", "The conductivity is a mean over directions, for the perfect lattice as it is at 0 K, whether or not that survives to this temperature.", "The force constants were fitted to the forces in 206 randomly displaced supercells, without the long-range forces of Born charges, for which the crystal's gap in r²SCAN is too narrow.", "The strongest bonds set the cubic forces' share, which says little of a loosely held atom.", "The carriers' medians are weighted by the heat that each mode carries, and that of the free path needn't be the product of the other two. These medians follow whichever modes still carry the heat, so more scattering can raise them.", "Branches are counted from the lowest at each wavevector.", "The phonons' mesh has 1,530 wavevectors, and a listed mode's share of the heat is that of all its equivalent wavevectors together. The modes nearest Γ also stand for the longer waves that the mesh misses, so their shares, and those of the lowest frequencies, depend on the mesh.", "Tunnelling between branches is in the conductivity, and is left out of the shares of the heat and of the medians.", "An element's sites are numbered in the order in which the structure lists them.", "Wavevectors q are in the reciprocal axes of the conventional cell.", "The values leave out spin–orbit coupling."], "caution": "Some of these results are doubtful; see the notes after them.", "structure": {"cell": {"a": 13.202, "b": 3.657, "c": 6.251, "beta": 118.33}, "sites": [["Ni", "2a", 0, 0, 0], ["Hf", "2a", 0.1776, 0, 0.5025], ["Hf", "2a", 0.6718, 0, 0.0093], ["S", "2a", 0.0508, 0, 0.7089], ["S", "2a", 0.3012, 0, 0.2972], ["S", "2a", 0.5464, 0, 0.2173], ["S", "2a", 0.8017, 0, 0.798]], "relaxed_in": "r²SCAN", "starting_structure": "a guess, made by putting other elements into another crystal's structure, and relaxing or resizing it with learned potentials"}, "values": {"conductivity_W_per_m_K": 4.2, "conductivity_by_axis_W_per_m_K": {"a": 3.4, "b": 5.0, "c": 4.3}, "principal_conductivities_W_per_m_K": [3.1, 4.3, 5.0], "isotopically_pure_conductivity_W_per_m_K": 4.2, "conductivity_in_100_nm_grains_W_per_m_K": 2.6, "conductivity_by_axis_within_one_100_nm_grain_W_per_m_K": {"a": 1.8, "b": 3.4, "c": 2.8}, "frequency_below_which_heat_is_carried_in_100_nm_grains_cm-1": {"50%": 56, "90%": 107}, "percent_of_heat_by_the_lowest_three_branches_in_100_nm_grains": 79, "lattice_thermal_diffusivity_mm2_per_s": 2.0, "isochoric_heat_capacity_MJ_per_m3_K": 2.12, "heat_carriers": {"median_free_path_nm": 50, "median_speed_km_per_s": 2.5, "median_lifetime_ps": 17, "percent_of_heat_capacity_that_carries_half_the_heat": 0.67}, "frequency_below_which_heat_is_carried_cm-1": {"50%": 43, "90%": 97}, "percent_of_heat_by_frequency_cm-1": {"0 to 20": 15, "20 to 40": 32, "40 to 60": 23, "60 to 80": 16, "80 to 100": 6, "100 to 120": 5, "over 120": 4}, "percent_of_heat_by_branch": {"1": 34, "2": 27, "3": 26, "4": 6, "5": 4, "6": 1, "7 to 21": 3}, "modes_that_carry_the_most_heat": [{"branch": 2, "at": "q = (1/5, 0, 0)", "equivalent_wavevectors": 2, "frequency_cm-1": 12, "speed_km_per_s": 2.2, "lifetime_ps": 260, "percent_of_heat": 2.2}, {"branch": 3, "at": "q = (1/5, 1/17, 0)", "equivalent_wavevectors": 4, "frequency_cm-1": 34, "speed_km_per_s": 4.2, "lifetime_ps": 39, "percent_of_heat": 2.1}, {"branch": 3, "at": "q = (1/45, 0, −1/9)", "equivalent_wavevectors": 2, "frequency_cm-1": 30, "speed_km_per_s": 4.6, "lifetime_ps": 49, "percent_of_heat": 2.1}, {"branch": 3, "at": "q = (0, 1/17, 0)", "equivalent_wavevectors": 2, "frequency_cm-1": 28, "speed_km_per_s": 5.0, "lifetime_ps": 46, "percent_of_heat": 1.9}, {"branch": 1, "at": "q = (1/5, 0, 0)", "equivalent_wavevectors": 2, "frequency_cm-1": 12, "speed_km_per_s": 2.1, "lifetime_ps": 210, "percent_of_heat": 1.7}, {"branch": 1, "at": "q = (0, 1/17, 0)", "equivalent_wavevectors": 2, "frequency_cm-1": 9, "speed_km_per_s": 1.9, "lifetime_ps": 240, "percent_of_heat": 1.6}, {"branch": 1, "at": "q = (2/9, 1/17, −1/9)", "equivalent_wavevectors": 4, "frequency_cm-1": 20, "speed_km_per_s": 2.8, "lifetime_ps": 64, "percent_of_heat": 1.6}, {"branch": 3, "at": "q = (1/5, 0, 0)", "equivalent_wavevectors": 2, "frequency_cm-1": 25, "speed_km_per_s": 4.2, "lifetime_ps": 50, "percent_of_heat": 1.6}], "heat_capacity_weighted_anharmonic_linewidth_percent_of_frequency": 4.1, "cubic_forces_at_classical_thermal_displacements_percent_of_harmonic": 24, "four_phonon_percent_of_heat_carrying_phonons_scattering": 8, "tunnelling_percent_of_conductivity": 3}, "ground_state": {"method": "r²SCAN", "program": "dft", "energy_above_hull_meV_per_atom": 13, "magnetic_order": "none"}, "notes_on_the_results": {"notes": ["The direction of the lowest principal value lies 2° from the normal to b and c.", "The conductivity would be 9% higher without four-phonon scattering, and 1% lower in the relaxation-time approximation.", "Our own correction for the longest sound waves, which phono3py's mesh samples poorly, gives 13% of the conductivity.", "The grains' walls are taken to scatter every phonon. The conductivity in grains includes 0.13 W/(m K) of tunnelling, which was calculated again with the walls' scattering added to the modes' widths. The values by axis within one grain include tunnelling.", "Tunnelling isn't calculated again for the mean values without four-phonon scattering and with one isotope of each element, but is held at 0.13 W/(m K).", "By the fitted force constants, the lowest optical mode at Γ is 83 cm⁻¹, moving the atoms mostly along a, with 91% of its kinetic energy on Hf (47% on Hf1 and 44% on Hf2); and the lowest mode of the waves that double the cell, at the zone-boundary point q = (1, 0, 0), is 39 cm⁻¹, moving the atoms mostly along c, with 72% of its kinetic energy on Hf (37% on Hf2 and 35% on Hf1) and 20% on S. Under 40 cm⁻¹ the fit can be off by tens of cm⁻¹, and can hide a weak instability. A mode can be low because its atoms are heavy, so these shares needn't show which atom is held most loosely.", "At 600 K its phonons are strongly damped. Heat then also shifts their frequencies, which is left out, and can change the value by a third or more.", "A separate calculation of its harmonic spectrum, by frozen waves, found no imaginary mode at its own wavevectors.", "The remaining notes are on the crystal's structure and ground state.", "In r²SCAN, a gap as narrow as this crystal's is often half the real one, or less."]}, "run_times": {"this_property": ["Drawing of randomly displaced supercells: 2 s on 4 vCPUs (AMD EPYC).", "r²SCAN single point, 210 runs: from 9 s (21 atoms, 48 k-points) to 48 s (35 atoms, 42 k-points) on 16 vCPUs (AMD EPYC), summing to 70 min.", "phono3py and FourPhonon, phonon Boltzmann transport with three-phonon scattering and randomly sampled four-phonon processes, after a fit of force constants to given forces (7 atoms, 1,530 three-phonon q-points): 11 min on 16 vCPUs (AMD EPYC).", "Together these used 21 vCPU-hours."]}}